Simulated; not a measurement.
{"formula": "Hf3Ti2Zn", "space_group": "Cmmm", "property": "plasma frequency and Fermi velocity", "method": {"name": "r²SCAN", "program": "The DFT code and BoltzTraP2 26.3.1", "known_error": "In our tests on 28 metals, its plasma frequencies missed the measured ones by 13% in the median and were mostly too high, most of all in the magnets Fe and FeSn, at 1.7 and 2.6 times the measured."}, "notes": ["BoltzTraP2 interpolated the bands from 3112 irreducible k-points. The sums over the Fermi surface are at 300 K, without spin–orbit coupling. The plasma frequency is Drude's, unscreened. All electrons are taken to have one mean free path λ, which isn't calculated. Correlations that make electrons heavier are left out.", "These are the figures of the magnetic order that is given, and can change much with that order.", "The remaining notes are on the crystal's structure and ground state.", "r²SCAN can give a metal moments that are too large, or that the real one lacks, and can choose the wrong order."], "structure": {"cell": {"a": 4.469, "b": 13.281, "c": 3.893}, "sites": [["Hf", "2a", 0, 0, 0], ["Hf", "4i", 0, 0.3366, 0], ["Ti", "4j", 0, 0.1705, 0.5], ["Zn", "2c", 0.5, 0, 0.5]], "relaxed_in": "r²SCAN", "starting_structure": "a calculated one from the Alexandria database"}, "values": {"plasma_frequency_eV": 2.17, "rms_fermi_velocity_1e5_m_per_s": 1.94, "resistivity_times_mean_free_path_1e-16_ohm_m2": 22.0, "lowest_plasma_frequency_eV": 1.13, "highest_plasma_frequency_eV": 2.67, "resistivity_times_mean_free_path_along_best_axis_1e-16_ohm_m2": 14.0, "resistivity_times_mean_free_path_along_worst_axis_1e-16_ohm_m2": 68.1}, "ground_state": {"method": "r²SCAN", "program": "dft", "energy_above_hull_meV_per_atom": 89, "magnetic_order": "antiferromagnetic"}, "notes_on_the_results": {"notes": ["The plasma frequency is 2.67 eV along a, 2.38 along c and 1.13 along b, with a root mean square of 2.17. On their own k-mesh, these sums have 0.92 states per eV and atom at the Fermi level.", "The resistivity times λ is 14.0 × 10⁻¹⁶ Ω m² along a, 19.9 along c and 68.1 along b, with a harmonic mean of 22.0."]}, "run_times": {"this_property": ["r²SCAN single point with band energies, 14 runs (12 atoms, 384 k-points, spin-polarised): from 33 s (bands at 64 k-points) to 3.5 min (bands at 454 k-points) on 16 vCPUs, summing to 27 min.", "BoltzTraP2, band interpolation and Boltzmann transport, 5 runs (12 atoms): from 6 s (24 bands, 64 irreducible k-points) to 77 s (24 bands, 3,112 irreducible k-points) on 4 vCPUs (AMD EPYC), summing to 1.8 min.", "Together these used 7.3 vCPU-hours."]}}